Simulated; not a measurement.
{"material": "monolayer PdS₂ on Ag(111)", "family": "contacts to monolayer semiconductors", "design": {"channel": "PdS2", "contact": "Ag", "face": null}, "system": "monolayer PdS₂ on Ag(111)", "channel": "PdS₂", "contact": "Ag", "contact_structure": "fcc", "contact_face": "(111)", "method": "One unstrained sheet on a slab of the contact, relaxed in r²SCAN+rVV10 by our DFT code, with 0.1 eV of Gaussian smearing, from a structure that the learned potential PET-MAD had chosen and relaxed. The free sheet's HSE06 band edges, with spin–orbit shifts from r²SCAN in VASP, are placed by the electrostatic potential at the sheet's innermost atoms. The values are the cells' weighted mean.", "check_against_measurements": {"summary": "Against published spectra of 18 monolayers on clean conductors (such as those of Bruix et al.), hole barriers were 0.20 eV off (root mean square, and 0.64 at worst), and the change from one channel to another 0.13 eV off, while three monolayer transistors' electron barriers (Xing et al. and Liu et al.) were 0.16 to 0.63 eV under the calculated ones. The change from one contact to another is much less sure: in those spectra it was 0.23 eV off, no better than predicting no change (0.20), and in devices, mostly of thicker flakes that were calculated as one sheet, it was 0.34 eV off against 0.42, a gain that rests on one laboratory's series, with only 5 of 14 large calculated changes measured at half their size or more. One more measured contact gave no result, as its relaxation didn't settle. A later comparison, with one spectrum each of MoSSe, WSSe, PtTe₂, phosphorene, arsenene and PbI₂ (such as that of Sakano et al.), was worse: their hole barriers were 0.38 eV off (0.73 for phosphorene), and a change of channel 0.41 eV, against 0.73 for predicting none. Beyond those, only the dichalcogenides of Mo and W, PtSe₂, InSe and GaSe were compared. The other properties, the metallic compounds and most of the other contacts weren't.", "properties": {"electron barrier": {"bar": "missed, with an error of 0.23 eV in a change of contact in spectra, against 0.20 for predicting no change, though it met the bar in devices and, over all the spectra, for a change of channel", "least_change_taken_as_resolved": "0.45 eV"}, "hole barrier": {"bar": "missed, with an error of 0.23 eV in a change of contact in spectra, against 0.20 for predicting no change, though it met the bar in devices and, over all the spectra, for a change of channel", "least_change_taken_as_resolved": "0.45 eV"}}, "failed": {"a barrier's change between two contacts, against spectra": "an error in a change of 0.23 eV, against a bar of 0.40 and 0.20 for predicting no change, though it beat that against devices"}}, "limits": "This is an ideal, clean and static contact to an undoped sheet, unlike a metal that is evaporated straight onto one. The free sheet's edges are moved rigidly, which leaves out the contact's screening of the gap and the mixing of their states. Barriers read from transistors can be far lower. Only pure Fe, Co and Ni have spin, and no charge density wave is looked for, though a contact's free top layer can relax into one. The sheet can shift one thin slab's work function by up to about 0.3 eV.", "caution": "Some of these results are doubtful; see the notes after them.", "definitions": "The electron barrier is the sheet's conduction edge less the Fermi level, and the hole barrier the Fermi level less its valence edge. The spacing is between the two facing planes of atoms. The work of separation parts the two without letting either relax.", "free_sheet": {"structure": "pentagonal", "lattice_A": [5.407, 5.526], "ionisation_energy_eV": 6.224, "electron_affinity_eV": 3.987}, "values": {"electron_barrier_eV": 0.435, "hole_barrier_eV": 1.802, "work_function_of_slab_underside_eV": 4.602, "vacuum_level_change_on_adding_sheet_eV": -0.149, "rigid_work_of_separation_J_per_m2": 0.759, "spacing_between_outer_planes_A": 2.498}, "cells": [{"contact_thickness": "4 planes", "contact_strains": [0.0147, -0.0371], "area_A2": 119.52, "weight": 0.5, "values": {"electron_barrier_eV": 0.426, "hole_barrier_eV": 1.811, "work_function_of_slab_underside_eV": 4.631, "vacuum_level_change_on_adding_sheet_eV": -0.169, "rigid_work_of_separation_J_per_m2": 0.748, "spacing_between_outer_planes_A": 2.501}, "largest_force_eV_per_A": 0.014, "structure_from_learned_potential": {"cell_A": [[5.407, 5.526, 0.0], [-10.814, 11.052, 0.0], [0.0, 0.0, 25.047]], "symbols": ["S", "S", "Pd", "Pd", "S", "S", "S", "S", "Pd", "Pd", "S", "S", "S", "S", "Pd", "Pd", "S", "S", "S", "S", "Pd", "Pd", "S", "S", "Ag", "Ag", "Ag", "Ag", "Ag", "Ag", "Ag", "Ag", "Ag", "Ag", "Ag", "Ag", "Ag", "Ag", "Ag", "Ag", "Ag", "Ag", "Ag", "Ag", "Ag", "Ag", "Ag", "Ag", "Ag", "Ag", "Ag", "Ag", "Ag", "Ag", "Ag", "Ag", "Ag", "Ag", "Ag", "Ag", "Ag", "Ag", "Ag", "Ag", "Ag", "Ag", "Ag", "Ag", "Ag", "Ag", "Ag", "Ag", "Ag", "Ag", "Ag", "Ag", "Ag", "Ag", "Ag", "Ag", "Ag", "Ag", "Ag", "Ag", "Ag", "Ag", "Ag", "Ag", "Ag", "Ag", "Ag", "Ag"], "positions_A": [[-6.423, 6.234, 18.015], [-4.862, 9.0, 17.982], [-4.289, 6.858, 17.364], [-1.545, 9.612, 17.352], [-3.69, 10.186, 16.714], [-2.133, 7.457, 16.789], [-6.433, 11.737, 17.895], [-4.847, 14.496, 17.925], [-4.3, 12.354, 17.236], [-1.563, 15.117, 17.217], [-3.724, 15.691, 16.615], [-2.129, 12.938, 16.684], [-0.99, 0.68, 17.908], [0.596, 3.436, 17.938], [1.107, 1.308, 17.159], [3.847, 4.082, 17.209], [1.684, 4.731, 16.694], [3.269, 1.913, 16.614], [-0.987, 6.233, 18.047], [0.574, 9.0, 18.034], [1.121, 6.87, 17.344], [3.867, 9.628, 17.359], [1.716, 10.246, 16.791], [3.254, 7.495, 16.742], [2.473, 5.141, 14.126], [1.172, 2.534, 14.189], [-0.074, -0.036, 14.222], [0.875, 7.429, 14.192], [-0.41, 4.816, 14.22], [-1.658, 2.219, 14.163], [-0.696, 9.736, 14.214], [-1.95, 7.118, 14.174], [-3.258, 4.503, 14.159], [-2.239, 12.036, 14.155], [-3.548, 9.415, 14.156], [-4.808, 6.825, 14.198], [-3.873, 14.288, 14.166], [-5.109, 11.714, 14.211], [-6.386, 9.122, 14.2], [-6.711, 13.971, 14.172], [-7.974, 11.37, 14.127], [4.029, 4.551, 11.808], [-8.057, 13.002, 11.808], [-9.33, 10.402, 11.808], [2.438, 6.826, 11.808], [1.166, 4.226, 11.808], [-0.106, 1.625, 11.808], [0.848, 9.102, 11.808], [-0.424, 6.501, 11.808], [-1.696, 3.901, 11.808], [-0.742, 11.377, 11.808], [-2.014, 8.777, 11.808], [-3.287, 6.176, 11.808], [-7.739, 8.127, 11.808], [-3.605, 11.052, 11.808], [-4.877, 8.452, 11.808], [-5.195, 13.328, 11.808], [-6.467, 10.727, 11.808], [-5.301, 14.953, 9.411], [-6.573, 12.352, 9.411], [-7.845, 9.752, 9.411], [3.923, 6.176, 9.411], [2.65, 3.576, 9.411], [-9.436, 12.027, 9.411], [2.332, 8.452, 9.411], [1.06, 5.851, 9.411], [-0.212, 3.251, 9.411], [-4.665, 5.201, 9.411], [-0.53, 8.127, 9.411], [-1.802, 5.526, 9.411], [-6.255, 7.476, 9.411], [-2.12, 10.402, 9.411], [-3.393, 7.802, 9.411], [-3.711, 12.678, 9.411], [-4.983, 10.077, 9.411], [-3.817, 14.303, 7.0], [-5.089, 11.702, 7.0], [-6.361, 9.102, 7.0], [5.407, 5.526, 7.0], [-6.679, 13.978, 7.0], [-7.952, 11.377, 7.0], [-1.59, 2.275, 7.0], [2.544, 5.201, 7.0], [1.272, 2.6, 7.0], [-3.181, 4.551, 7.0], [0.954, 7.476, 7.0], [-0.318, 4.876, 7.0], [-4.771, 6.826, 7.0], [-0.636, 9.752, 7.0], [-1.908, 7.151, 7.0], [-2.226, 12.027, 7.0], [-3.499, 9.427, 7.0]]}, "structure_after_dft": {"cell_A": [[5.407, 5.526, 0.0], [-10.814, 11.052, 0.0], [0.0, 0.0, 25.047]], "symbols": ["S", "S", "Pd", "Pd", "S", "S", "S", "S", "Pd", "Pd", "S", "S", "S", "S", "Pd", "Pd", "S", "S", "S", "S", "Pd", "Pd", "S", "S", "Ag", "Ag", "Ag", "Ag", "Ag", "Ag", "Ag", "Ag", "Ag", "Ag", "Ag", "Ag", "Ag", "Ag", "Ag", "Ag", "Ag", "Ag", "Ag", "Ag", "Ag", "Ag", "Ag", "Ag", "Ag", "Ag", "Ag", "Ag", "Ag", "Ag", "Ag", "Ag", "Ag", "Ag", "Ag", "Ag", "Ag", "Ag", "Ag", "Ag", "Ag", "Ag", "Ag", "Ag", "Ag", "Ag", "Ag", "Ag", "Ag", "Ag", "Ag", "Ag", "Ag", "Ag", "Ag", "Ag", "Ag", "Ag", "Ag", "Ag", "Ag", "Ag", "Ag", "Ag", "Ag", "Ag", "Ag", "Ag"], "positions_A": [[-6.414, 6.251, 18.0], [-4.842, 9.017, 17.984], [-4.278, 6.882, 17.299], [-1.528, 9.637, 17.287], [-3.699, 10.196, 16.671], [-2.1, 7.462, 16.732], [-6.423, 11.758, 17.898], [-4.828, 14.515, 17.948], [-4.292, 12.384, 17.193], [-1.544, 15.148, 17.159], [-3.736, 15.7, 16.581], [-2.099, 12.948, 16.627], [-0.977, 0.71, 17.942], [0.61, 3.455, 17.927], [1.119, 1.341, 17.112], [3.867, 4.115, 17.186], [1.694, 4.744, 16.66], [3.308, 1.938, 16.572], [-0.986, 6.254, 18.046], [0.593, 9.024, 18.02], [1.133, 6.895, 17.298], [3.883, 9.654, 17.299], [1.715, 10.252, 16.728], [3.293, 7.498, 16.713], [2.484, 5.141, 14.103], [1.185, 2.539, 14.164], [-0.058, -0.025, 14.201], [0.878, 7.424, 14.18], [-0.397, 4.822, 14.202], [-1.646, 2.228, 14.147], [-0.694, 9.729, 14.197], [-1.948, 7.107, 14.147], [-3.252, 4.5, 14.132], [-2.238, 12.02, 14.13], [-3.546, 9.402, 14.138], [-4.812, 6.818, 14.187], [-3.868, 14.286, 14.149], [-5.108, 11.709, 14.191], [-6.383, 9.12, 14.178], [-6.698, 13.976, 14.156], [-7.961, 11.371, 14.106], [4.029, 4.551, 11.797], [-8.057, 13.002, 11.797], [-9.33, 10.402, 11.797], [2.438, 6.826, 11.797], [1.166, 4.226, 11.797], [-0.106, 1.625, 11.797], [0.848, 9.102, 11.797], [-0.424, 6.501, 11.797], [-1.696, 3.901, 11.797], [-0.742, 11.377, 11.797], [-2.014, 8.777, 11.797], [-3.287, 6.176, 11.797], [-7.739, 8.127, 11.797], [-3.605, 11.052, 11.797], [-4.877, 8.452, 11.797], [-5.195, 13.328, 11.797], [-6.467, 10.727, 11.797], [-5.301, 14.953, 9.432], [-6.573, 12.352, 9.432], [-7.845, 9.752, 9.432], [3.923, 6.176, 9.432], [2.65, 3.576, 9.432], [-9.436, 12.027, 9.432], [2.332, 8.452, 9.432], [1.06, 5.851, 9.432], [-0.212, 3.251, 9.432], [-4.665, 5.201, 9.432], [-0.53, 8.127, 9.432], [-1.802, 5.526, 9.432], [-6.255, 7.476, 9.432], [-2.12, 10.402, 9.432], [-3.393, 7.802, 9.432], [-3.711, 12.678, 9.432], [-4.983, 10.077, 9.432], [-3.817, 14.303, 7.052], [-5.089, 11.702, 7.052], [-6.361, 9.102, 7.052], [5.407, 5.526, 7.052], [-6.679, 13.978, 7.052], [-7.952, 11.377, 7.052], [-1.59, 2.275, 7.052], [2.544, 5.201, 7.052], [1.272, 2.6, 7.052], [-3.181, 4.551, 7.052], [0.954, 7.476, 7.052], [-0.318, 4.876, 7.052], [-4.771, 6.826, 7.052], [-0.636, 9.752, 7.052], [-1.908, 7.151, 7.052], [-2.226, 12.027, 7.052], [-3.499, 9.427, 7.052]]}}, {"contact_thickness": "5 planes", "contact_strains": [0.0147, -0.0371], "area_A2": 119.52, "weight": 0.5, "values": {"electron_barrier_eV": 0.444, "hole_barrier_eV": 1.793, "work_function_of_slab_underside_eV": 4.573, "vacuum_level_change_on_adding_sheet_eV": -0.129, "rigid_work_of_separation_J_per_m2": 0.77, "spacing_between_outer_planes_A": 2.495}, "largest_force_eV_per_A": 0.014, "structure_from_learned_potential": {"cell_A": [[5.407, 5.526, 0.0], [-10.814, 11.052, 0.0], [0.0, 0.0, 27.456]], "symbols": ["S", "S", "Pd", "Pd", "S", "S", "S", "S", "Pd", "Pd", "S", "S", "S", "S", "Pd", "Pd", "S", "S", "S", "S", "Pd", "Pd", "S", "S", "Ag", "Ag", "Ag", "Ag", "Ag", "Ag", "Ag", "Ag", "Ag", "Ag", "Ag", "Ag", "Ag", "Ag", "Ag", "Ag", "Ag", "Ag", "Ag", "Ag", "Ag", "Ag", "Ag", "Ag", "Ag", "Ag", "Ag", "Ag", "Ag", "Ag", "Ag", "Ag", "Ag", "Ag", "Ag", "Ag", "Ag", "Ag", "Ag", "Ag", "Ag", "Ag", "Ag", "Ag", "Ag", "Ag", "Ag", "Ag", "Ag", "Ag", "Ag", "Ag", "Ag", "Ag", "Ag", "Ag", "Ag", "Ag", "Ag", "Ag", "Ag", "Ag", "Ag", "Ag", "Ag", "Ag", "Ag", "Ag", "Ag", "Ag", "Ag", "Ag", "Ag", "Ag", "Ag", "Ag", "Ag", "Ag", "Ag", "Ag", "Ag", "Ag", "Ag", "Ag", "Ag"], "positions_A": [[-6.42, 6.243, 20.421], [-4.858, 9.01, 20.388], [-4.286, 6.867, 19.772], [-1.542, 9.621, 19.759], [-3.687, 10.195, 19.12], [-2.13, 7.466, 19.197], [-6.429, 11.747, 20.303], [-4.841, 14.504, 20.336], [-4.297, 12.363, 19.642], [-1.56, 15.127, 19.625], [-3.722, 15.702, 19.027], [-2.125, 12.949, 19.091], [-0.986, 0.691, 20.323], [0.598, 3.447, 20.351], [1.11, 1.319, 19.574], [3.851, 4.092, 19.625], [1.688, 4.741, 19.109], [3.271, 1.925, 19.028], [-0.985, 6.242, 20.456], [0.576, 9.01, 20.444], [1.124, 6.88, 19.756], [3.87, 9.638, 19.769], [1.718, 10.254, 19.201], [3.257, 7.503, 19.155], [2.473, 5.142, 16.537], [1.173, 2.534, 16.598], [-0.073, -0.036, 16.632], [0.877, 7.43, 16.603], [-0.409, 4.816, 16.631], [-1.658, 2.22, 16.574], [-0.695, 9.737, 16.624], [-1.948, 7.119, 16.584], [-3.257, 4.504, 16.569], [-2.238, 12.037, 16.562], [-3.547, 9.416, 16.565], [-4.806, 6.826, 16.607], [-3.872, 14.288, 16.575], [-5.108, 11.715, 16.62], [-6.384, 9.123, 16.609], [-6.71, 13.971, 16.582], [-7.973, 11.37, 16.537], [4.029, 4.551, 14.216], [-8.057, 13.002, 14.216], [-9.33, 10.402, 14.216], [2.438, 6.826, 14.216], [1.166, 4.226, 14.216], [-0.106, 1.625, 14.216], [0.848, 9.102, 14.216], [-0.424, 6.501, 14.216], [-1.696, 3.901, 14.216], [-0.742, 11.377, 14.216], [-2.014, 8.777, 14.216], [-3.287, 6.176, 14.216], [-7.739, 8.127, 14.216], [-3.605, 11.052, 14.216], [-4.877, 8.452, 14.216], [-5.195, 13.328, 14.216], [-6.467, 10.727, 14.216], [-5.301, 14.953, 11.817], [-6.573, 12.352, 11.817], [-7.845, 9.752, 11.817], [3.923, 6.176, 11.817], [2.65, 3.576, 11.817], [-9.436, 12.027, 11.817], [2.332, 8.452, 11.817], [1.06, 5.851, 11.817], [-0.212, 3.251, 11.817], [-4.665, 5.201, 11.817], [-0.53, 8.127, 11.817], [-1.802, 5.526, 11.817], [-6.255, 7.476, 11.817], [-2.12, 10.402, 11.817], [-3.393, 7.802, 11.817], [-3.711, 12.678, 11.817], [-4.983, 10.077, 11.817], [-3.817, 14.303, 9.413], [-5.089, 11.702, 9.413], [-6.361, 9.102, 9.413], [5.407, 5.526, 9.413], [-6.679, 13.978, 9.413], [-7.952, 11.377, 9.413], [-1.59, 2.275, 9.413], [2.544, 5.201, 9.413], [1.272, 2.6, 9.413], [-3.181, 4.551, 9.413], [0.954, 7.476, 9.413], [-0.318, 4.876, 9.413], [-4.771, 6.826, 9.413], [-0.636, 9.752, 9.413], [-1.908, 7.151, 9.413], [-2.226, 12.027, 9.413], [-3.499, 9.427, 9.413], [-7.739, 8.127, 7.0], [-3.605, 11.052, 7.0], [-4.877, 8.452, 7.0], [-9.33, 10.402, 7.0], [-5.195, 13.328, 7.0], [-6.467, 10.727, 7.0], [-0.106, 1.625, 7.0], [4.029, 4.551, 7.0], [-8.057, 13.002, 7.0], [-1.696, 3.901, 7.0], [2.438, 6.826, 7.0], [1.166, 4.226, 7.0], [-3.287, 6.176, 7.0], [0.848, 9.102, 7.0], [-0.424, 6.501, 7.0], [-0.742, 11.377, 7.0], [-2.014, 8.777, 7.0]]}, "structure_after_dft": {"cell_A": [[5.407, 5.526, 0.0], [-10.814, 11.052, 0.0], [0.0, 0.0, 27.456]], "symbols": ["S", "S", "Pd", "Pd", "S", "S", "S", "S", "Pd", "Pd", "S", "S", "S", "S", "Pd", "Pd", "S", "S", "S", "S", "Pd", "Pd", "S", "S", "Ag", "Ag", "Ag", "Ag", "Ag", "Ag", "Ag", "Ag", "Ag", "Ag", "Ag", "Ag", "Ag", "Ag", "Ag", "Ag", "Ag", "Ag", "Ag", "Ag", "Ag", "Ag", "Ag", "Ag", "Ag", "Ag", "Ag", "Ag", "Ag", "Ag", "Ag", "Ag", "Ag", "Ag", "Ag", "Ag", "Ag", "Ag", "Ag", "Ag", "Ag", "Ag", "Ag", "Ag", "Ag", "Ag", "Ag", "Ag", "Ag", "Ag", "Ag", "Ag", "Ag", "Ag", "Ag", "Ag", "Ag", "Ag", "Ag", "Ag", "Ag", "Ag", "Ag", "Ag", "Ag", "Ag", "Ag", "Ag", "Ag", "Ag", "Ag", "Ag", "Ag", "Ag", "Ag", "Ag", "Ag", "Ag", "Ag", "Ag", "Ag", "Ag", "Ag", "Ag", "Ag"], "positions_A": [[-6.416, 6.261, 20.379], [-4.844, 9.028, 20.357], [-4.277, 6.891, 19.681], [-1.531, 9.647, 19.67], [-3.702, 10.201, 19.049], [-2.099, 7.47, 19.12], [-6.425, 11.767, 20.267], [-4.83, 14.523, 20.32], [-4.29, 12.392, 19.567], [-1.548, 15.157, 19.533], [-3.743, 15.705, 18.959], [-2.098, 12.954, 19.012], [-0.98, 0.723, 20.325], [0.607, 3.465, 20.301], [1.119, 1.349, 19.492], [3.862, 4.128, 19.571], [1.689, 4.754, 19.046], [3.307, 1.949, 18.961], [-0.989, 6.266, 20.428], [0.592, 9.037, 20.399], [1.133, 6.906, 19.685], [3.878, 9.667, 19.684], [1.712, 10.259, 19.111], [3.293, 7.507, 19.105], [2.482, 5.132, 16.495], [1.184, 2.531, 16.554], [-0.058, -0.034, 16.59], [0.88, 7.418, 16.57], [-0.397, 4.812, 16.593], [-1.648, 2.218, 16.543], [-0.694, 9.72, 16.586], [-1.948, 7.099, 16.542], [-3.254, 4.492, 16.524], [-2.238, 12.013, 16.524], [-3.546, 9.393, 16.529], [-4.809, 6.811, 16.577], [-3.869, 14.28, 16.54], [-5.106, 11.701, 16.581], [-6.384, 9.111, 16.568], [-6.699, 13.966, 16.548], [-7.961, 11.364, 16.495], [4.029, 4.551, 14.194], [-8.057, 13.002, 14.194], [-9.33, 10.402, 14.194], [2.438, 6.826, 14.194], [1.166, 4.226, 14.194], [-0.106, 1.625, 14.194], [0.848, 9.102, 14.194], [-0.424, 6.501, 14.194], [-1.696, 3.901, 14.194], [-0.742, 11.377, 14.194], [-2.014, 8.777, 14.194], [-3.287, 6.176, 14.194], [-7.739, 8.127, 14.194], [-3.605, 11.052, 14.194], [-4.877, 8.452, 14.194], [-5.195, 13.328, 14.194], [-6.467, 10.727, 14.194], [-5.301, 14.953, 11.825], [-6.573, 12.352, 11.825], [-7.845, 9.752, 11.825], [3.923, 6.176, 11.825], [2.65, 3.576, 11.825], [-9.436, 12.027, 11.825], [2.332, 8.452, 11.825], [1.06, 5.851, 11.825], [-0.212, 3.251, 11.825], [-4.665, 5.201, 11.825], [-0.53, 8.127, 11.825], [-1.802, 5.526, 11.825], [-6.255, 7.476, 11.825], [-2.12, 10.402, 11.825], [-3.393, 7.802, 11.825], [-3.711, 12.678, 11.825], [-4.983, 10.077, 11.825], [-3.817, 14.303, 9.456], [-5.089, 11.702, 9.456], [-6.361, 9.102, 9.456], [5.407, 5.526, 9.456], [-6.679, 13.978, 9.456], [-7.952, 11.377, 9.456], [-1.59, 2.275, 9.456], [2.544, 5.201, 9.456], [1.272, 2.6, 9.456], [-3.181, 4.551, 9.456], [0.954, 7.476, 9.456], [-0.318, 4.876, 9.456], [-4.771, 6.826, 9.456], [-0.636, 9.752, 9.456], [-1.908, 7.151, 9.456], [-2.226, 12.027, 9.456], [-3.499, 9.427, 9.456], [-7.739, 8.127, 7.085], [-3.605, 11.052, 7.085], [-4.877, 8.452, 7.085], [-9.33, 10.402, 7.085], [-5.195, 13.328, 7.085], [-6.467, 10.727, 7.085], [-0.106, 1.625, 7.085], [4.029, 4.551, 7.085], [-8.057, 13.002, 7.085], [-1.696, 3.901, 7.085], [2.438, 6.826, 7.085], [1.166, 4.226, 7.085], [-3.287, 6.176, 7.085], [0.848, 9.102, 7.085], [-0.424, 6.501, 7.085], [-0.742, 11.377, 7.085], [-2.014, 8.777, 7.085]]}}], "notes_on_the_results": {"notes": ["in the slab's own method the sheet's conduction edge lies at +0.09 eV from the Fermi level, so with 0.1 eV of smearing electrons enter that band and hold the Fermi level there; the electron barrier uses HSE06's edge with its spin–orbit shift, which lies at +0.34 eV from that one", "some of the sheet's atoms lie about a bond's length from the contact's, so mixed states may lie in its gap"]}, "run_times": ["starting structure from the learned potential PET-MAD, 2 runs (92 to 109 atoms): 56 to 66 s each on 16 vCPUs (AMD EPYC).", "r²SCAN+rVV10 relaxation in our DFT code (92 atoms): 2,273 s on 16 vCPUs (Intel Xeon).", "r²SCAN+rVV10 single point in our DFT code, 2 runs (92 to 109 atoms): 136 to 253 s each on 60 vCPUs (AMD EPYC).", "r²SCAN+rVV10 single points on the whole and its two parts in our DFT code (92 atoms): 904 s on 16 vCPUs (Intel Xeon).", "r²SCAN+rVV10 relaxation in our DFT code (109 atoms): 447 s on 60 vCPUs (AMD EPYC).", "r²SCAN+rVV10 single points on the whole and its two parts in our DFT code (109 atoms): 254 s on 60 vCPUs (AMD EPYC)."]}